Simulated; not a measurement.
{"formula": "ZrRhAu2", "space_group": "P4/nmm", "property": "Mössbauer parameters", "of": {"nucleus": "197Au"}, "method": {"name": "r²SCAN", "program": "dft", "known_error": "Those of linear gold(I) were 11 to 38% too small, and those of square-planar gold(III) up to 1.9 mm/s off, most of all where the measured one is near zero."}, "notes": ["Spin–orbit coupling is left out, which can move the gradients at and beside Au. In our tests it moved some heavy elements' by next to nothing, and Bi's in Bi₂Se₃ by over half.", "The line was fitted to shifts from −1.47 to +2.45 mm/s, so one outside that range may be further off."], "caution": "Some of these results are doubtful; see the notes after them.", "structure": {"origin_choice": 2, "cell": {"a": 4.173, "c": 7.941}, "sites": [["Zr", "2c", 0.25, 0.25, 0.2224], ["Rh", "2a", 0.75, 0.25, 0], ["Au", "2b", 0.75, 0.25, 0.5], ["Au", "2c", 0.25, 0.25, 0.7586]], "relaxed_in": "r²SCAN", "starting_structure": "a guess, made by putting other elements into another crystal's structure, and relaxing or resizing it with learned potentials"}, "values": {"sites": {"Au1": {"isomer_shift_mm_per_s": null, "quadrupole_splitting_mm_per_s": null}, "Au2": {"isomer_shift_mm_per_s": null, "quadrupole_splitting_mm_per_s": -1.06, "Vzz_1e21_V_per_m2": -9.95, "asymmetry": 0, "Vzz_axis": "along c"}}}, "ground_state": {"method": "r²SCAN", "program": "dft", "energy_above_hull_meV_per_atom": 2, "magnetic_order": "none"}, "notes_on_the_results": {"notes": ["The parameters are for atoms at rest. Velocities are for the γ ray of 77.3 keV. The splitting has the sign of eQVzz, for the ground level's tabulated quadrupole moment Q of +547 mb (Stone, IAEA, INDC(NDS)-0833, 2021). A site's number counts its element's sites in the structure's order.", "At Au1 the isomer shift comes out as +2.32 mm/s.", "At Au1 the calculation gives a quadrupole splitting of 0.00 mm/s, from Vzz = +0.029 along c and η = 0 (a coarser mesh of k-points changes it by 0.01 mm/s), with Vzz in 10²¹ V/m². The mesh changes the quadrupole splitting by more than its size, so it isn't given as a value.", "At Au2 the isomer shift comes out as +3.07 mm/s.", "By Löwdin's projections in the DFT code, Au1's d orbitals hold 9.67 electrons, and dxy + dx²−y² − (dxz + dyz)/2 − dz² is +0.02, with z along the axis of Vzz; Au2's d orbitals hold 9.62 electrons, and dxy + dx²−y² − (dxz + dyz)/2 − dz² is −0.04, with z along the axis of Vzz. These counts move charge from anions to cations, so they compare only between sites with like neighbours, and to about 0.03 electron. A positive imbalance makes Vzz more positive, but uneven p orbitals, which aren't counted, often outweigh it.", "The isomer shift is against a source in Pt, from the density at the nucleus by a straight line that is fitted to the measured shifts of 12 sites. It misses those by nearly a fifth of their range, so the shift isn't given as a value."]}, "run_times": {"this_property": ["r²SCAN single point with electric field gradients (8 atoms, 2,744 k-points): 2.9 min on 4 vCPUs (Intel Xeon).", "r²SCAN single point with electric field gradients on a coarser k-mesh as a check (8 atoms, 1,352 k-points): 60 s on 4 vCPUs (Intel Xeon).", "r²SCAN single point (8 atoms, 648 k-points): 24 s on 4 vCPUs (AMD EPYC).", "Together these used 17 vCPU-minutes."]}}